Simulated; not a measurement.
{"formula": "CaAu2GaAl", "space_group": "I-4m2", "property": "Mössbauer parameters", "of": {"nucleus": "197Au"}, "method": {"name": "r²SCAN", "program": "dft", "known_error": "Those of linear gold(I) were 11 to 38% too small, and those of square-planar gold(III) up to 1.9 mm/s off, most of all where the measured one is near zero."}, "notes": ["Spin–orbit coupling is left out, which can move the gradients at and beside Au. In our tests it moved some heavy elements' by next to nothing, and Bi's in Bi₂Se₃ by over half.", "The line was fitted to shifts from −1.47 to +2.45 mm/s, so one outside that range may be further off."], "caution": "The crystal's structure or ground state is in some doubt; see the notes after the results.", "structure": {"cell": {"a": 4.198, "c": 11.538}, "sites": [["Ca", "2a", 0, 0, 0], ["Au", "4e", 0, 0, 0.3807], ["Ga", "2c", 0, 0.5, 0.25], ["Al", "2d", 0, 0.5, 0.75]], "relaxed_in": "r²SCAN", "starting_structure": "a calculated one from the Alexandria database"}, "values": {"sites": {"Au": {"isomer_shift_mm_per_s": null, "quadrupole_splitting_mm_per_s": -0.96, "Vzz_1e21_V_per_m2": -9.01, "asymmetry": 0.21, "Vzz_axis": "along c (towards a neighbouring Au)"}}}, "ground_state": {"method": "r²SCAN", "program": "dft", "energy_above_hull_meV_per_atom": 26, "magnetic_order": "none"}, "notes_on_the_results": {"notes": ["The parameters are for atoms at rest. Velocities are for the γ ray of 77.3 keV. The splitting has the sign of eQVzz, for the ground level's tabulated quadrupole moment Q of +547 mb (Stone, IAEA, INDC(NDS)-0833, 2021).", "At Au the isomer shift comes out as +5.05 mm/s.", "By Löwdin's projections in the DFT code, Au's d orbitals hold 9.59 electrons, and dxy + dx²−y² − (dxz + dyz)/2 − dz² is −0.02, with z along the axis of Vzz. These counts move charge from anions to cations, so they compare only between sites with like neighbours, and to about 0.03 electron. A positive imbalance makes Vzz more positive, but uneven p orbitals, which aren't counted, often outweigh it.", "The isomer shift is against a source in Pt, from the density at the nucleus by a straight line that is fitted to the measured shifts of 12 sites. It misses those by nearly a fifth of their range, so the shift isn't given as a value.", "The remaining notes are on the crystal's structure and ground state.", "Another structure of this formula, one from OQMD in space group P4/nmm, lies 25 meV per atom below the crystal."]}, "run_times": {"this_property": ["r²SCAN single point with electric field gradients (5 atoms, 4,000 k-points): 71 s on 4 vCPUs (Intel Xeon).", "r²SCAN single point with electric field gradients on a coarser k-mesh as a check (5 atoms, 1,944 k-points): 34 s on 4 vCPUs (Intel Xeon).", "r²SCAN single point (5 atoms, 864 k-points): 20 s on 4 vCPUs (AMD EPYC).", "Together these used 8.3 vCPU-minutes."]}}